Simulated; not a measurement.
{"formula": "In3HfF7", "space_group": "Cm", "property": "Seebeck coefficient against doping and temperature", "of": {"carriers": "holes"}, "method": {"name": "Boltzmann equation at a constant relaxation time, on HSE06's bands with spin–orbit coupling, as our own script fitted them to its levels and r²SCAN's", "program": "The DFT code and BoltzTraP2 26.3.1", "known_error": "In our only tests with gaps over 1 eV in r²SCAN, on three oxides and TiCoSb, whose gaps reach 2.2 eV, it fell short of all 14 measured coefficients, typically by a third."}, "notes": ["BoltzTraP2 interpolated the bands from 547 k-points that symmetry leaves distinct, and misses further points near the edges by about 1 meV.", "Each mass is that of one parabolic band with as many holes and the same conductivity or Seebeck coefficient.", "While one sign of carrier conducts, the coefficient depends on how the relaxation time changes with energy, and not on its length. The second set of values has scattering in proportion to the density of states, which in doped crystals missed measurements by more, nearly always falling short, and sometimes had the wrong sign.", "The highest power factor is sought among the dopings of 10¹⁷ to 10²¹ per cm³ that give the coefficient the carriers' own sign, and leave the Fermi level within 0.5 eV of the gap.", "Doping only moves the Fermi level in the static crystal's bands, which is crude at 10²¹ per cm³. Phonon drag and polarons are left out, and whether the crystal can be so doped or so heated isn't calculated.", "The remaining notes are on the crystal's structure and ground state.", "The gap of a halide in r²SCAN is typically 25 to 35% too narrow, by our tests."], "caution": "Some of these results are doubtful; see the notes after them.", "structure": {"cell": {"a": 8.403, "b": 8.125, "c": 7.126, "beta": 115.85}, "sites": [["In", "2a", 0, 0, 0], ["In", "4b", 0.0186, 0.2328, 0.5339], ["Hf", "2a", 0.5447, 0, 0.1023], ["F", "2a", 0.018, 0, 0.3307], ["F", "2a", 0.4137, 0, 0.2831], ["F", "2a", 0.6963, 0, 0.9519], ["F", "4b", 0.197, 0.3234, 0.3047], ["F", "4b", 0.3905, 0.1781, 0.9299]], "relaxed_in": "r²SCAN", "starting_structure": "a calculated one from the Alexandria database"}, "values": {"net_doping_per_cm3": [1e+18, 1e+19, 1e+20, 1e+21], "seebeck_coefficient_microvolt_per_K": {"300 K": [648, 450, 253, 69], "600 K": [707, 509, 311, 115], "900 K": [739, 540, 342, 144]}, "seebeck_coefficient_with_scattering_by_density_of_states_microvolt_per_K": {"300 K": [626, 428, 235, 59], "600 K": [694, 495, 298, 106], "900 K": [726, 528, 330, 133]}, "seebeck_coefficient_by_axis_microvolt_per_K": {"best conducting": {"300 K": [650, 452, 255, 72], "600 K": [711, 513, 314, 120], "900 K": [742, 543, 345, 146]}, "second": {"300 K": [645, 447, 249, 59], "600 K": [696, 497, 298, 98], "900 K": [724, 526, 327, 128]}, "third": {"300 K": [629, 431, 237, 81], "600 K": [715, 517, 320, 140], "900 K": [770, 572, 374, 188]}}, "conductivity_over_relaxation_time_1e18_per_ohm_m_s": {"300 K": [0.023, 0.23, 2.3, 21], "600 K": [0.021, 0.21, 2.1, 19], "900 K": [0.019, 0.19, 1.9, 18]}, "conductivity_over_relaxation_time_by_axis_1e18_per_ohm_m_s": {"best conducting": {"300 K": [0.049, 0.49, 4.9, 46], "600 K": [0.047, 0.47, 4.6, 43], "900 K": [0.043, 0.43, 4.3, 40]}, "second": {"300 K": [0.018, 0.18, 1.7, 15], "600 K": [0.015, 0.15, 1.5, 13], "900 K": [0.013, 0.13, 1.3, 11]}, "third": {"300 K": [0.002, 0.019, 0.19, 1.6], "600 K": [0.0017, 0.017, 0.17, 1.6], "900 K": [0.0017, 0.017, 0.17, 1.7]}}, "fermi_level_below_the_valence_band_top_eV": {"300 K": [-0.14, -0.08, -0.01, 0.1], "600 K": [-0.32, -0.2, -0.07, 0.09], "900 K": [-0.51, -0.34, -0.15, 0.07]}, "conductivity_mass_in_electron_masses": {"300 K": [1.2, 1.2, 1.2, 1.3], "600 K": [1.3, 1.3, 1.3, 1.5], "900 K": [1.5, 1.5, 1.5, 1.6]}, "seebeck_mass_in_electron_masses": {"300 K": [3.3, 3.3, 3.2, 2.4], "600 K": [2.6, 2.6, 2.6, 2.1], "900 K": [2.2, 2.2, 2.2, 1.9]}, "highest_power_factor_over_relaxation_time_1e10_W_per_m_K2_s": {"300 K": 18, "600 K": 30, "900 K": 38}, "doping_at_that_power_factor_per_cm3": {"300 K": 3e+20, "600 K": 5e+20, "900 K": 6e+20}, "seebeck_coefficient_at_that_power_factor_microvolt_per_K": {"300 K": 169, "600 K": 179, "900 K": 183}, "gap_of_these_bands_eV": 3.12}, "ground_state": {"method": "r²SCAN", "program": "dft", "energy_above_hull_meV_per_atom": 56, "magnetic_order": "none"}, "notes_on_the_results": {"notes": ["The bands are r²SCAN's, corrected by a fit to HSE06's own levels at 39 k-points. Near the edges the fit misses a point that is left out of it by about 2 meV, on average.", "The bands have a gap of 3.12 eV, against a gap of 2.64 eV in r²SCAN with spin–orbit coupling.", "Within 0.3 eV of their top, the valence bands have maxima at the zone-boundary point k = (0.5, 0.5, 0) (2 valleys). Here k is in the reciprocal axes of the conventional cell. Valleys with a barrier of under 15 meV between them count as one.", "The values without an axis are for grains of all orientations side by side. In so low a symmetry the axes are the conductivity's principal ones, which are found anew at each doping and temperature. It can conduct under 5% as well along the third as it does at best, so the coefficient there is of little use.", "The remaining notes are on the crystal's structure and ground state.", "The crystal's relaxation moved far from the starting structure."]}, "run_times": {"this_property": ["r²SCAN+SOC single point with band energies, 8 runs (11 atoms, 45 k-points): from 10 s (bands at 8 k-points) to 68 s (bands at 130 k-points) on 16 vCPUs, summing to 4.2 min.", "Gaussian-process model of a hybrid's correction to the bands, 3 runs: 2 s each on 4 vCPUs (Intel Xeon), summing to 6 s.", "HSE06+SOC single point with band energies, 2 runs (11 atoms, 18 k-points, light settings): 1.7 min (bands at 13 k-points) and 2.8 min (bands at 18 k-points) on 16 vCPUs (AMD EPYC).", "BoltzTraP2, band interpolation and Boltzmann transport (11 atoms, 8 bands, 547 irreducible k-points): 6 s on 4 vCPUs (Intel Xeon).", "BoltzTraP2, band interpolation and search for valleys (11 atoms, 8 bands, 547 irreducible k-points): 4 s on 4 vCPUs (Intel Xeon).", "Together these used 2.4 vCPU-hours."]}}